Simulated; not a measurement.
{"formula": "ScAuAl4Ge2", "space_group": "R-3m", "property": "surface energy and work function", "of": {"face": "(1 0 -1 1)", "termination": "half a plane of Sc, with Al at 0.70 Å beneath it as cut"}, "method": {"name": "r²SCAN on a slab", "program": "dft", "known_error": "In our r²SCAN tests, work functions were 0.2 eV too low on average and up to 0.7 (37 faces of 16 crystals), and five elements' mean surface energies within 21% of measurement; compounds' are untested."}, "notes": ["The surface stress is rough: in our test on one face of a metal, it went from 0.8 to 1.9 N/m with the mesh and the thickness.", "The cut leaves half of one plane on each side, and a face that ends in a whole plane can have very different values.", "The slab is bare and stoichiometric. A learned potential (PET-OMat) chose its cut and starting positions, from which r²SCAN relaxed it. A reconstruction may have been missed, and no other thickness was tried.", "The values leave out spin–orbit coupling."], "values": {"surface_energy_J_per_m2": 1.13, "work_function_eV": 3.91, "tensile_surface_stress_averaged_over_directions_N_per_m": 0.9, "outer_atoms_move_out_from_slab_middle_A": {"Sc": -0.48}}, "structure": {"cell": {"a": 4.171, "c": 30.032}, "sites": [["Sc", "3a", 0, 0, 0], ["Au", "3b", 0, 0, 0.5], ["Al", "6c", 0, 0, 0.194], ["Al", "6c", 0, 0, 0.4141], ["Ge", "6c", 0, 0, 0.2815]], "relaxed_in": "r²SCAN", "starting_structure": "a guess, made by putting other elements into another crystal's structure, and relaxing or resizing it with learned potentials", "slab": {"atoms": 48, "thickness_A": 10.8, "surface_cell": {"a": 8.34, "b": 10.3, "gamma": 101.7}}}, "ground_state": {"method": "r²SCAN", "program": "dft", "energy_above_hull_meV_per_atom": 0, "magnetic_order": "none"}, "notes_on_the_results": {"notes": ["The cut breaks 7.1 Sc–Al (3.42 Å), 7.1 Sc–Ge (2.87 Å), 4.8 Al–Al (2.92 Å), 4.8 Al–Ge (2.56 Å) and 4.8 Au–Al (2.54 Å) bonds per nm², besides 4.8 Al–Al (2.98 Å) contacts, for the two new faces together.", "Another cut of this face gives 1.13 J/m², as the mean of its two sides."]}, "run_times": {"this_property": ["The learned potential PET-OMat, first guess at the structure, which DFT may not use (8 atoms): 9 s on 4 vCPUs (Intel Xeon).", "The learned potential PET-OMat, screening and relaxations of candidate slabs, 3 runs (at most 112 atoms): from 30 s (1 face) to 4.8 min (13 faces) on 16 vCPUs, summing to 6.2 min.", "r²SCAN relaxation in a fixed cell, 5 runs (cell with vacuum): from 19 s (16 atoms, 81 k-points, 5 steps) to 2.1 min (24 atoms, 36 k-points, 7 steps) on 16 vCPUs, summing to 4.5 min.", "r²SCAN single point, 8 runs: from 11 s (16 atoms, 169 k-points, cell with vacuum) to 1.8 min (48 atoms, 42 k-points, cell with vacuum) on 16 vCPUs, summing to 6.2 min.", "r²SCAN single point, 2 runs (8 atoms): 56 s (1,183 k-points) and 75 s (1,300 k-points) on 4 vCPUs (Intel Xeon).", "Together these used 4.6 vCPU-hours.", "These runs were for 5 cuts of its faces together."]}}